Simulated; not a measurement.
{"formula": "YCu2Al4", "space_group": "Pnma", "property": "plasma frequency and Fermi velocity", "method": {"name": "r²SCAN", "program": "The DFT code and BoltzTraP2 26.3.1", "known_error": "In our tests on 28 metals, its plasma frequencies missed the measured ones by 13% in the median and were mostly too high, most of all in the magnets Fe and FeSn, at 1.7 and 2.6 times the measured."}, "notes": ["BoltzTraP2 interpolated the bands from 1480 irreducible k-points. The sums over the Fermi surface are at 300 K, without spin–orbit coupling. The plasma frequency is Drude's, unscreened. All electrons are taken to have one mean free path λ, which isn't calculated. Correlations that make electrons heavier are left out."], "structure": {"cell": {"a": 16.812, "b": 4.156, "c": 6.536}, "sites": [["Y", "4c", 0.1375, 0.25, 0.0095], ["Cu", "4c", 0.2199, 0.25, 0.5253], ["Cu", "4c", 0.461, 0.25, 0.7476], ["Al", "4c", 0.0731, 0.25, 0.4961], ["Al", "4c", 0.3059, 0.25, 0.2203], ["Al", "4c", 0.3138, 0.25, 0.8219], ["Al", "4c", 0.4675, 0.25, 0.3297]], "relaxed_in": "r²SCAN", "starting_structure": "a calculated one from the Alexandria database"}, "values": {"plasma_frequency_eV": 3.63, "rms_fermi_velocity_1e5_m_per_s": 5.45, "resistivity_times_mean_free_path_1e-16_ohm_m2": 21.6, "lowest_plasma_frequency_eV": 2.35, "highest_plasma_frequency_eV": 4.63, "resistivity_times_mean_free_path_along_best_axis_1e-16_ohm_m2": 13.7, "resistivity_times_mean_free_path_along_worst_axis_1e-16_ohm_m2": 42.0}, "ground_state": {"method": "r²SCAN", "program": "dft", "energy_above_hull_meV_per_atom": 36, "magnetic_order": "none"}, "notes_on_the_results": {"notes": ["The plasma frequency is 4.63 eV along b, 3.54 along c and 2.35 along a, with a root mean square of 3.63. On their own k-mesh, these sums have 0.28 states per eV and atom at the Fermi level.", "The resistivity times λ is 13.7 × 10⁻¹⁶ Ω m² along b, 23.8 along c and 42.0 along a, with a harmonic mean of 21.6."]}, "run_times": {"this_property": ["r²SCAN single point with band energies, 11 runs (28 atoms, 100 k-points): from 14 s (bands at 96 k-points) to 96 s (bands at 494 k-points) on 16 vCPUs, summing to 9.5 min.", "BoltzTraP2, band interpolation and Boltzmann transport, 5 runs (28 atoms, 10 bands): from 3 s (224 irreducible k-points) to 12 s (1,480 irreducible k-points) on 4 vCPUs (Intel Xeon), summing to 31 s.", "Together these used 2.6 vCPU-hours."]}}